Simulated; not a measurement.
{"formula": "Rb3MgH5", "space_group": "I4/mcm", "property": "electric field gradients and quadrupole couplings", "method": {"name": "r²SCAN", "program": "dft", "known_error": "In our tests on 74 crystals, 83 quadrupole couplings of various elements lay typically 10% from the measured ones, and within 25% four times in five, though small ones can be far off."}, "notes": ["The gradients are for atoms at rest. Vzz is the tensor's principal value of largest size. A coupling is the size of eQVzz/h, for the isotope's tabulated quadrupole moment Q (Stone, IAEA, INDC(NDS)-0833, 2021). A site's number counts its element's sites in the structure's order.", "Our tests had no ²H.", "The remaining notes are on the crystal's structure and ground state.", "The gap in r²SCAN is typically 20 to 30% too narrow, by our tests."], "structure": {"cell": {"a": 7.885, "c": 12.296}, "sites": [["Rb", "4a", 0, 0, 0.25], ["Rb", "8h", 0.1794, 0.6794, 0], ["Mg", "4b", 0, 0.5, 0.25], ["H", "4c", 0, 0, 0], ["H", "16l", 0.1308, 0.6308, 0.3418]], "relaxed_in": "r²SCAN", "starting_structure": "a calculated one from the Materials Project"}, "values": {"sites": {"Rb1": {"Vzz_1e21_V_per_m2": -2.58, "asymmetry": 0.0, "isotope": "87Rb", "quadrupole_coupling_size_MHz": 8.32, "highest_NQR_line_MHz": 4.16}, "Rb2": {"Vzz_1e21_V_per_m2": -4.28, "asymmetry": 0.28, "isotope": "87Rb", "quadrupole_coupling_size_MHz": 13.8, "highest_NQR_line_MHz": 7.0}, "Mg": {"Vzz_1e21_V_per_m2": -0.66, "asymmetry": 0.0, "Vzz_axis": "along c", "isotope": "25Mg", "quadrupole_coupling_size_MHz": 3.16, "highest_NQR_line_MHz": 0.947}, "H1": {"Vzz_1e21_V_per_m2": -0.039, "asymmetry": 0.0, "isotope": "2H", "quadrupole_coupling_size_MHz": 0.0027, "highest_NQR_line_MHz": 0.002}, "H2": {"Vzz_1e21_V_per_m2": 0.47, "asymmetry": 0.02, "isotope": "2H", "quadrupole_coupling_size_MHz": 0.033, "highest_NQR_line_MHz": 0.025}}}, "ground_state": {"method": "r²SCAN", "program": "dft", "energy_above_hull_meV_per_atom": 15, "magnetic_order": "none"}, "run_times": {"this_property": ["r²SCAN single point with electric field gradients (18 atoms, 5×5×5 k-mesh): 10 s on 4 vCPUs (AMD EPYC)."]}}